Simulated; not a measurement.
{"formula": "Ba3In2O6", "space_group": "I4/mmm", "property": "band gap", "method": {"name": "HSE06, without phonons or spin–orbit coupling, but for the values that name the coupling", "program": "dft", "known_error": "In our tests on 31 oxides and halides of Zn, Cd, Ga, In, Ge, Sn or Sb, HSE06's gap was nearly always narrower than the measured one, by 0.55 eV on average."}, "notes": ["Coordinates of k are in the reciprocal axes of the conventional cell."], "structure": {"cell": {"a": 4.203, "c": 21.652}, "sites": [["Ba", "2a", 0, 0, 0], ["Ba", "4e", 0, 0, 0.1831], ["In", "4e", 0, 0, 0.3977], ["O", "4e", 0, 0, 0.3016], ["O", "8g", 0, 0.5, 0.084]], "relaxed_in": "r²SCAN", "starting_structure": "a measured one from the Crystallography Open Database"}, "values": {"band_gap_eV": 2.1, "gap_type": "indirect", "valence_top_at": "zone-boundary point k = (0.5, 0.5, 0)", "conduction_bottom_at": "Γ", "least_direct_gap_eV": 2.84, "least_direct_gap_at": "Γ", "band_gap_with_spin_orbit_eV": 2.1}, "measured": ["Measured: band gap 2.8 eV (tetragonal, powder)."], "ground_state": {"method": "r²SCAN", "program": "dft", "energy_above_hull_meV_per_atom": 0, "band_gap_eV": 1.36, "magnetic_order": "none"}, "notes_on_the_results": {"notes": ["Spin–orbit coupling doesn't change the gap in r²SCAN on this structure, and so is taken not to change HSE06's."]}, "run_times": {"this_property": ["HSE06 single point with band energies (11 atoms, 147 k-points, bands at 2 k-points): 93 s on 16 vCPUs (Intel Xeon).", "r²SCAN+SOC single point with band energies (11 atoms, 64 k-points, with a search for the band edges): 74 s on 16 vCPUs (Intel Xeon).", "Together these used 45 vCPU-minutes.", "Of these, the runs added for a study of the band edges with spin–orbit coupling used 20 vCPU-minutes."]}}